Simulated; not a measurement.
{"material": "amorphous Al₅₀Si₅₀ oxynitride with 8% N", "family": "silicate glasses and oxynitrides", "design": {"base": "Si", "second": "Al", "second_percent": 50, "third": null, "third_percent": 0, "fourth": null, "fourth_percent": 0, "nitrogen": 8}, "nominal_atomic_percent": {"Al": 18.64, "N": 5.02, "O": 57.71, "Si": 18.64}, "method": "One cell of this glass, which learned potentials quenched from the melt and DFT then relaxed. One cell's values scatter about the glass's. Springs kept the hot anions from pairing. So fast a quench leaves more disorder than a real glass has, and the composition may really crystallise or unmix. VASP then calculated the cells in r²SCAN+rVV10 at one k-point, without spin. A learned potential proposes how the ions follow a strain or a field, and directions in which it slides are pinned. That can leave one cell's modulus a fifth too high. The moduli are Voigt's averages, an upper bound. Neighbours are counted within 1.32 times the cation's usual distance to its three nearest anions, and their means are over the cations. The mean bond length averages each kind of bond's median. The formation energy is from the elements' crystals and molecules, with no correction. The electrons' responses are plain r²SCAN's. The spectrum is of independent electrons on a finer mesh, with the empty bands raised by HSE06's shift. Tauc's line is fitted where α is 30,000 to 200,000 per cm, and no gap is given where it ends well below the cells' lowest transitions. The index is at 633 nm, from ε∞ in a finite field, with that spectrum's dispersion.", "check_against_measurements": {"summary": "Against measurements on dense films and bulk glasses of oxides and oxynitrides, this method's mean error, and its root-mean-square error in a change, were: density 1% low and 5% (45 cases); Young's modulus 18% low and 21% (29 cases); index 1% high and 3% (34 cases); dielectric constant κ 3% low and 37% (76 cases); Tauc gap 13% low and 23% (31 cases, and 1 with no value). Over amorphous materials of all sorts, they were 1% high and 2% for 50 bond lengths, and 1% high and 13% for 53 coordination numbers. No formation energy or thermal conductivity was compared.", "properties": {"density": {"bar": "met", "least_change_taken_as_resolved": "12%"}, "Young's modulus": {"bar": "missed, with an error in a change of 21% (23% among films), against a bar of 11% and 64% for predicting no change", "least_change_taken_as_resolved": "26%"}, "refractive index": {"bar": "missed, with an error in a change of 4.1% among films, against a bar of 3.5% and 19% for predicting no change", "least_change_taken_as_resolved": "7%"}, "dielectric constant κ": {"bar": "missed, with an error in a change of 37% (45% among films), against a bar of 15% and 90% for predicting no change", "least_change_taken_as_resolved": "45%"}, "Tauc gap": {"bar": "missed, with an error in a change of 23%, against a bar of 9% and 39% for predicting no change", "least_change_taken_as_resolved": "26%"}, "mean bond length": {"bar": "missed, with an error in a change of 2.7% among films, against a bar of 2% and 22% for predicting no change", "least_change_taken_as_resolved": "4%"}, "mean coordination number": {"bar": "missed, with an error in a change of 13% (15% among films), against a bar of 10% and 69% for predicting no change", "least_change_taken_as_resolved": "17%"}}}, "atoms_in_the_cell": {"Al": 19, "N": 5, "O": 59, "Si": 19}, "density_g_per_cm3": 2.629, "youngs_modulus_gpa": 105.627, "mean_coordination": 4.158, "mean_bond_length_angstrom": 1.72, "formation_energy_ev_per_atom": -2.878, "static_dielectric_constant": 5.747, "refractive_index": 1.591, "tauc_gap_ev": 6.14, "bulk_modulus_gpa": 66.079, "shear_modulus_gpa": 42.813, "electronic_dielectric_constant": 2.497, "hse06_gap_between_levels_at_gamma_ev": 5.222, "failures": [], "structure_from_the_learned_potential": {"cubic_cell_side_angstrom": 10.937, "positions_angstrom": {"Al": [[10.653, 9.446, 4.368], [4.76, 4.552, 2.745], [5.072, 0.985, 9.928], [6.931, 9.422, 10.022], [0.131, 2.343, 1.526], [4.784, 2.647, 7.069], [5.158, 10.558, 3.735], [3.626, 3.791, 10.631], [7.214, 1.487, 8.203], [9.81, 8.192, 8.501], [6.449, 8.716, 1.613], [7.024, 5.321, 4.132], [0.743, 10.905, 2.114], [0.747, 8.748, 0.071], [9.364, 9.047, 1.345], [7.304, 7.219, 8.218], [9.805, 1.628, 4.389], [3.754, 9.754, 0.597], [10.315, 6.04, 10.924]], "N": [[3.546, 0.224, 10.438], [1.235, 9.787, 3.452], [6.404, 9.289, 3.347], [9.969, 9.902, 7.661], [6.332, 5.688, 8.163]], "O": [[6.835, 7.068, 1.542], [7.568, 3.291, 10.519], [8.069, 7.215, 4.477], [2.309, 8.846, 0.715], [8.796, 1.9, 8.881], [6.709, 2.041, 1.817], [4.042, 9.716, 7.348], [6.143, 3.725, 3.701], [3.216, 6.158, 5.286], [8.183, 1.916, 3.958], [10.229, 2.825, 5.528], [8.15, 5.162, 2.831], [3.377, 4.556, 1.313], [2.405, 2.695, 10.083], [5.169, 7.885, 5.786], [10.296, 7.725, 0.593], [5.03, 2.619, 10.905], [7.329, 5.209, 5.77], [6.095, 8.531, 8.267], [5.372, 1.738, 8.429], [3.655, 1.386, 6.513], [9.99, 0.014, 5.199], [5.626, 1.203, 4.068], [0.27, 4.491, 7.426], [0.858, 3.768, 1.996], [8.8, 7.264, 7.132], [6.66, 3.027, 7.025], [4.226, 4.278, 7.2], [1.065, 5.785, 0.439], [1.656, 10.471, 6.96], [3.967, 6.992, 7.908], [10.282, 6.41, 9.099], [1.358, 4.28, 5.156], [3.574, 8.059, 3.628], [10.169, 4.026, 9.871], [5.383, 9.112, 0.26], [9.715, 2.113, 0.532], [9.206, 9.171, 3.17], [5.36, 6.099, 3.709], [3.575, 10.306, 4.87], [8.66, 4.557, 7.869], [7.781, 0.559, 6.869], [10.782, 1.286, 2.935], [7.81, 9.453, 0.73], [8.672, 5.595, 0.331], [1.919, 5.864, 3.052], [8.061, 9.421, 5.588], [10.494, 8.022, 5.31], [1.014, 0.499, 9.316], [3.552, 3.973, 3.834], [10.724, 10.065, 0.927], [9.951, 5.494, 5.371], [0.561, 8.855, 9.214], [3.854, 10.261, 2.437], [8.222, 8.247, 9.387], [6.659, 0.182, 9.688], [1.441, 1.154, 0.971], [6.126, 4.618, 1.27], [4.093, 5.096, 9.676]], "Si": [[2.847, 9.49, 3.554], [4.368, 7.062, 4.631], [2.484, 5.031, 4.362], [4.613, 5.488, 8.222], [4.764, 8.277, 7.349], [6.428, 3.101, 0.655], [10.869, 4.233, 5.846], [7.183, 4.556, 7.204], [9.093, 2.768, 10.169], [3.2, 10.805, 6.485], [9.323, 6.949, 5.578], [8.933, 10.509, 6.461], [7.807, 8.826, 4.122], [2.132, 1.133, 10.362], [6.722, 2.203, 3.461], [1.772, 5.032, 1.665], [0.597, 10.279, 8.236], [10.089, 4.879, 8.486], [7.56, 5.669, 1.446]]}}, "structure_relaxed_by_dft": {"cubic_cell_side_angstrom": 10.917, "positions_angstrom": {"Al": [[10.625, 9.418, 4.367], [4.764, 4.553, 2.736], [5.058, 0.984, 9.913], [6.92, 9.41, 9.998], [0.128, 2.341, 1.526], [4.767, 2.653, 7.053], [5.14, 10.546, 3.732], [3.616, 3.791, 10.61], [7.179, 1.479, 8.187], [9.8, 8.174, 8.493], [6.438, 8.709, 1.603], [7.031, 5.345, 4.12], [0.746, 10.891, 2.115], [0.746, 8.724, 0.078], [9.346, 9.037, 1.346], [7.299, 7.214, 8.208], [9.793, 1.619, 4.39], [3.743, 9.727, 0.585], [10.302, 6.029, 10.905]], "N": [[3.529, 0.218, 10.409], [1.224, 9.764, 3.448], [6.382, 9.274, 3.339], [9.943, 9.877, 7.645], [6.322, 5.685, 8.159]], "O": [[6.849, 7.066, 1.528], [7.549, 3.269, 10.474], [8.038, 7.18, 4.467], [2.305, 8.814, 0.727], [8.781, 1.874, 8.849], [6.687, 2.041, 1.81], [4.037, 9.72, 7.332], [6.148, 3.737, 3.686], [3.227, 6.141, 5.29], [8.182, 1.929, 3.944], [10.221, 2.795, 5.548], [8.155, 5.154, 2.818], [3.379, 4.548, 1.319], [2.391, 2.705, 10.059], [5.172, 7.876, 5.784], [10.269, 7.708, 0.597], [5.014, 2.62, 10.878], [7.303, 5.189, 5.76], [6.093, 8.533, 8.262], [5.334, 1.724, 8.406], [3.637, 1.404, 6.478], [9.952, 0.004, 5.183], [5.626, 1.206, 4.07], [0.288, 4.488, 7.416], [0.853, 3.767, 1.999], [8.785, 7.239, 7.124], [6.643, 3.02, 7.029], [4.213, 4.284, 7.202], [1.072, 5.779, 0.435], [1.645, 10.452, 6.943], [3.954, 7.006, 7.911], [10.272, 6.397, 9.089], [1.357, 4.259, 5.134], [3.562, 8.038, 3.624], [10.16, 3.997, 9.849], [5.374, 9.097, 0.247], [9.684, 2.103, 0.541], [9.182, 9.141, 3.168], [5.363, 6.102, 3.691], [3.568, 10.285, 4.858], [8.654, 4.543, 7.854], [7.736, 0.547, 6.847], [10.765, 1.288, 2.937], [7.799, 9.456, 0.723], [8.663, 5.559, 0.311], [1.926, 5.856, 3.055], [8.037, 9.375, 5.591], [10.477, 7.987, 5.295], [1.0, 0.513, 9.296], [3.565, 3.959, 3.831], [10.712, 10.046, 0.927], [9.925, 5.459, 5.357], [0.556, 8.845, 9.204], [3.847, 10.243, 2.424], [8.214, 8.233, 9.376], [6.652, 0.195, 9.67], [1.43, 1.159, 0.966], [6.124, 4.619, 1.254], [4.09, 5.113, 9.682]], "Si": [[2.833, 9.469, 3.538], [4.371, 7.055, 4.626], [2.496, 5.015, 4.362], [4.603, 5.498, 8.221], [4.761, 8.282, 7.342], [6.415, 3.097, 0.641], [10.857, 4.211, 5.843], [7.169, 4.55, 7.201], [9.078, 2.741, 10.139], [3.186, 10.799, 6.464], [9.302, 6.918, 5.57], [8.9, 10.482, 6.451], [7.778, 8.801, 4.117], [2.125, 1.138, 10.34], [6.716, 2.212, 3.457], [1.775, 5.026, 1.666], [0.581, 10.269, 8.22], [10.079, 4.866, 8.473], [7.557, 5.657, 1.432]]}}, "run_times": ["melt and quench on the learned potential PET-MAD-S 1.6 (with VASP's single points, to correct its pressure), 6 runs (102 atoms): 4,605 to 7,487 s each on 4 vCPUs (AMD EPYC).", "r²SCAN+rVV10 relaxation in VASP, 6 runs (102 atoms): 243 to 564 s each on 16 vCPUs (AMD EPYC, Intel Xeon).", "r²SCAN response to a field in VASP, 4 runs (102 atoms): 932 to 1,365 s each on 16 vCPUs (AMD EPYC).", "r²SCAN+rVV10 force constants in VASP, 4 runs (102 atoms): 320 to 541 s each on 16 vCPUs (AMD EPYC, Intel Xeon).", "r²SCAN+rVV10 elastic constants in VASP, 5 runs (102 atoms): 623 to 928 s each on 16 vCPUs (AMD EPYC, Intel Xeon).", "HSE06 levels in VASP, 4 runs (102 atoms): 96 to 162 s each on 16 vCPUs (AMD EPYC).", "r²SCAN optical spectrum in VASP, 4 runs (102 atoms): 446 to 695 s each on 16 vCPUs (AMD EPYC, Intel Xeon).", "r²SCAN response to a field in VASP (again, by damped steps, as the Born charges had missed their sum rule), 2 runs (102 atoms): 886 to 2,041 s each on 16 vCPUs (AMD EPYC).", "r²SCAN+rVV10 elastic constants in VASP, with no result: 918 s on 16 vCPUs (Intel Xeon)."]}